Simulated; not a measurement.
{"formula": "Ca2MnP2", "space_group": "Ibam", "property": "band gap", "method": {"name": "HSE06, without phonons or spin–orbit coupling", "program": "dft", "known_error": "In our tests on 44 magnetic insulators of 3d metals, HSE06 missed the measured gap, mostly an edge of absorption, by 0.7 eV on average, and was usually too wide."}, "notes": ["Whether the gap is direct is judged in the zone of the magnetic cell, which is twice as large as the crystal's primitive cell and folds its bands.", "The remaining notes are on the crystal's structure and ground state.", "r²SCAN can choose the wrong magnetic order, or give one to a crystal that really has none."], "values": {"band_gap_eV": 1.96, "gap_type": "indirect", "least_direct_gap_eV": 2.05}, "structure": {"cell": {"a": 6.435, "b": 11.781, "c": 5.842}, "sites": [["Ca", "8j", 0.1761, 0.3571, 0], ["Mn", "4a", 0, 0, 0.25], ["P", "8j", 0.2218, 0.1121, 0]], "relaxed_in": "r²SCAN", "starting_structure": "a calculated one from the Alexandria database"}, "ground_state": {"method": "r²SCAN", "program": "dft", "energy_above_hull_meV_per_atom": 0, "band_gap_eV": 1.36, "magnetic_order": "antiferromagnetic"}, "run_times": {"this_property": ["HSE06 single point with band energies (20 atoms, 25 k-points, bands at 6 k-points, spin-polarised): 65 s on 16 vCPUs (AMD EPYC)."]}}